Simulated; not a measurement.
{"formula": "Hf3P2", "space_group": "Pnma", "property": "plasma frequency and Fermi velocity", "method": {"name": "r²SCAN", "program": "The DFT code and BoltzTraP2 26.3.1", "known_error": "In our tests on 28 metals, its plasma frequencies missed the measured ones by 13% in the median and were mostly too high, most of all in the magnets Fe and FeSn, at 1.7 and 2.6 times the measured."}, "notes": ["BoltzTraP2 interpolated the bands from 715 irreducible k-points. The sums over the Fermi surface are at 300 K, without spin–orbit coupling. The plasma frequency is Drude's, unscreened. All electrons are taken to have one mean free path λ, which isn't calculated. Correlations that make electrons heavier are left out."], "structure": {"cell": {"a": 10.174, "b": 3.583, "c": 9.823}, "sites": [["Hf", "4c", 0.0454, 0.25, 0.1269], ["Hf", "4c", 0.216, 0.25, 0.7983], ["Hf", "4c", 0.3745, 0.25, 0.0659], ["P", "4c", 0.307, 0.25, 0.5015], ["P", "4c", 0.4724, 0.25, 0.8222]], "relaxed_in": "r²SCAN", "starting_structure": "a measured one from the Crystallography Open Database"}, "values": {"plasma_frequency_eV": 2.42, "rms_fermi_velocity_1e5_m_per_s": 3.15, "resistivity_times_mean_free_path_1e-16_ohm_m2": 29.4, "lowest_plasma_frequency_eV": 2.09, "highest_plasma_frequency_eV": 2.79, "resistivity_times_mean_free_path_along_best_axis_1e-16_ohm_m2": 26.9, "resistivity_times_mean_free_path_along_worst_axis_1e-16_ohm_m2": 32.6}, "ground_state": {"method": "r²SCAN", "program": "dft", "energy_above_hull_meV_per_atom": 0, "magnetic_order": "none"}, "notes_on_the_results": {"notes": ["The plasma frequency is 2.79 eV along c, 2.34 along a and 2.09 along b, with a root mean square of 2.42. On their own k-mesh, these sums have 0.40 states per eV and atom at the Fermi level.", "The resistivity times λ is 26.9 × 10⁻¹⁶ Ω m² along c, 29.4 along a and 32.6 along b, with a harmonic mean of 29.4."]}, "run_times": {"this_property": ["r²SCAN single point with band energies, 7 runs (20 atoms, 126 k-points): from 26 s (bands at 52 k-points) to 1.7 min (bands at 715 k-points) on 16 vCPUs, summing to 5.9 min.", "BoltzTraP2, band interpolation and Boltzmann transport, 4 runs (20 atoms, 8 bands): from 3 s (52 irreducible k-points) to 5 s (715 irreducible k-points) on 4 vCPUs (AMD EPYC), summing to 15 s.", "Together these used 96 vCPU-minutes."]}}